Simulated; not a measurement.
{"case": "Ga in place of Si at the interface of CoSi₂(111) on Si(111), type B", "method": "The results below are calculated by density functional theory, and not measured. Each follows the name of its functional. The learned potential PET-MAD relaxed 173 starting structures. From its lowest and displacements of the best, r²SCAN in our DFT code (PAW, 500 eV, Gaussian smearing of 0.1 eV) relaxed 17 to 0.02 eV/Å on a shifted 3×3 k-mesh, and gave the listed sites' values on 6×6. The slab has a dipole correction. Its two ends are held, at the distance that PET-MAD's relaxation or else the clean cell gave, unless r²SCAN's stress across it was over 0.3 GPa and so reset that. HSE06, also in our DFT code, ran on the whole cell at r²SCAN's structures. Its value is its difference from r²SCAN on 4×4, added to r²SCAN's. Taking that on 3×3 instead moves the energies and shifts that are given by up to 0.02 eV. For 4 of HSE06's sites our DFT code warned that a state with a gap or unpaired electrons might lie lower, which wasn't pursued. Band edges are the bulk crystal's in the same functional, placed in the cell by the potential at its atoms. For the lower density, only each region's lowest site, and any undistorted rival of a distorted one, were relaxed again by r²SCAN in a wider cell, with spin where they had it and values on 3×3. The meshes leave a change of under about 0.03 eV between the densities unresolved. A site has spin only where a moment is given. Nothing has spin–orbit coupling.", "check_against_measurements": "This method failed its check against measurements: r²SCAN missed 14 segregation and partition energies at silicides and germanides by 0.46 eV (root mean square), against 0.28 eV for guessing zero, though nearly all of those rest on one study each and about half weren't at equilibrium. Its shifts at the lowest site missed 22 measured changes in the effective barrier, mostly at unknown densities of dopant, by 0.26 eV, against 0.29 eV for guessing no change, and had the right sign for only 11 of the 15 that were 0.1 eV or more. No measurement tested the segregation energy from the semiconductor's interior, which site is lowest, the barriers themselves, or any value in HSE06 or at the lower density.", "numerical_checks": "In 24 cases at contacts, r²SCAN single points in VASP came within 0.08 eV of our DFT code's for one segregation energy each and any shift, and a finer k-mesh moved those by up to 0.04 eV. A longer search found no lower site for that energy but for a form of Se in Si that only a dense sheet can take. A slab thinner by a fifth moved four dopants' energies at one contact by up to 0.07 eV from the semiconductor's interior and 0.13 eV from the metal's.", "limits": "This is one ordered interface at 0 K, with one dopant atom in each cell. It has no steps, dislocations, vacancies, clusters or second phases, which can dominate a real sample, and nothing tests whether so much of the dopant would dissolve.", "interface": "Calculated figures here are r²SCAN's, unless another method is named. CoSi₂ (fluorite type, space group Fm-3m, with a = 5.32 Å before straining) is laid with its (111) face on Si(111), and its [−1 0 1] direction along the semiconductor's [1 0 −1]. The semiconductor has r²SCAN's own lattice, and the contact is strained to fit it, by +2.4% both along that direction and across it. That leaves it under a mean tension of 5.6 GPa, which a relaxed film lacks. That stress lowers a dopant's energy inside the contact by about 0.18 eV for each 5 Å³ that it adds, and does the opposite for one that shrinks the crystal. The Si ends in a plane of 4 Si. The next plane has 4 Si, and the one over it 4 Co. The bonds from the semiconductor to the contact, up to 1.2 times the sum of the covalent radii, are 4 Si–Co of 2.35 Å. In type B the silicide is turned by 180° about the normal. Each Co atom at the interface has eight Si neighbours. The slab has 29 Å of the semiconductor under 16 Å of the contact. The contact's far face is held on the strained crystal's sites, and is bare. Hydrogen closes every bond of the semiconductor's far face. The learned potential PET-MAD searched over where each crystal ends and how the two lie, with single atoms of Co and Si added or removed, and r²SCAN relaxed 5 of its lowest structures. The lowest of those was taken. Short anneals with that potential then found no lower arrangement of the same atoms. The search may have missed a lower structure, and kept only abrupt ones, so any mixing or further reaction of the two crystals is left out. The structure wasn't compared with a measured one.", "definitions": "The segregation energy is that of the cell with Ga on the lowest site found at the interface, less that with it on the lowest found in one side's interior, both in place of Si. It is negative where the dopant prefers the interface, which reaches from about 4.5 Å under the boundary to 2.9 Å over it. The boundary is the height at which Si, below, meets CoSi₂. The energies in sites count from that lowest site at the interface. Every cell is neutral and has one dopant, so in an interior too the dopants form a sheet. Its carriers can pass to the other side, 1 to 2 nm away, so that reference isn't a bulk crystal's at a set Fermi level. The shift is the doped cell's barrier for electrons less the clean cell's, from the electrostatic potential at the deep atoms of each side, so that it includes any band bending in the first 1 to 2 nm. The barrier for holes changes by as much the other way. A barrier lies between the Fermi level and a band edge of bulk Si, and is negative where the Fermi level is in that band. Ga was also tried in place of Co or as an interstitial, with DFT only where the potential put that near the lowest. Sites that replace different atoms are compared at the chemical potentials that the crystals Si and CoSi₂ set.", "warnings": ["In r²SCAN the fit leaves CoSi₂ under a mean tension of 5.6 GPa, which can move a misfitting dopant's energy there by tenths of an eV from a relaxed film's.", "Some of these results are doubtful; see the notes after them."], "dopant_density_in_1e14_per_cm2": 1.95, "segregation_energy_eV": {"from the interior of Si": {"r2SCAN": -0.73, "HSE06": -0.99}, "from the interior of CoSi₂": {"r2SCAN": -0.6, "HSE06": -0.65}}, "electron_barrier_shift_eV": {"r2SCAN": 0.05, "HSE06": 0.07}, "lowest_site_at_the_interface": {"relaxed_in": "r2SCAN", "place": "the first atomic layer of CoSi₂", "sort": "in place of Si", "height_over_the_boundary_A": 0.8, "neighbours": "3 Co at 2.34 to 2.35 Å and 3 Si at 2.62 Å", "replaces_atom": 73}, "partition_energy_eV": {"inside CoSi₂ less inside Si": {"r2SCAN": -0.13, "HSE06": -0.34}}, "barriers_eV": {"r2SCAN": {"clean": {"for electrons": 0.53, "for holes": 0.25}, "doped": {"for electrons": 0.58, "for holes": 0.2}}, "HSE06": {"clean": {"for electrons": 0.71, "for holes": 0.45}, "doped": {"for electrons": 0.78, "for holes": 0.38}}}, "at_a_lower_density_in_r2SCAN": {"dopant_density_in_1e14_per_cm2": 0.65, "segregation_energy_eV": {"from the interior of Si": -0.78, "from the interior of CoSi₂": -0.65}, "electron_barrier_shift_eV": 0.02, "neighbours_at_the_interface": "3 Co at 2.36 Å and 3 Si at 2.60 to 2.61 Å"}, "sites": [{"relaxed_in": "r2SCAN", "place": "the interior of Si", "sort": "in place of Si", "height_over_the_boundary_A": -14.6, "neighbours": "4 Si at 2.38 to 2.39 Å", "replaces_atom": 36, "counts_as_the_interface": false, "energy_eV": {"r2SCAN": 0.73, "HSE06": 0.99}, "raises_the_upper_ends_levels_against_the_lowers_by_eV": {"r2SCAN": -0.33}}, {"relaxed_in": "r2SCAN", "place": "the sixth atomic layer of Si", "sort": "in place of Si", "height_over_the_boundary_A": -8.3, "neighbours": "4 Si at 2.36 to 2.39 Å", "replaces_atom": 40, "counts_as_the_interface": false, "energy_eV": {"r2SCAN": 0.7}, "raises_the_upper_ends_levels_against_the_lowers_by_eV": {"r2SCAN": -0.27}}, {"relaxed_in": "r2SCAN", "place": "the third atomic layer of Si", "sort": "in place of Si", "height_over_the_boundary_A": -4.3, "neighbours": "4 Si at 2.35 to 2.38 Å", "replaces_atom": 70, "counts_as_the_interface": true, "energy_eV": {"r2SCAN": 0.62, "HSE06": 0.84}, "electron_barrier_shift_eV": {"r2SCAN": 0.23, "HSE06": 0.41}}, {"relaxed_in": "r2SCAN", "place": "the second atomic layer of Si", "sort": "in place of Si", "height_over_the_boundary_A": -2.0, "neighbours": "4 Si at 2.38 to 2.49 Å", "replaces_atom": 71, "counts_as_the_interface": true, "energy_eV": {"r2SCAN": 0.25}, "electron_barrier_shift_eV": {"r2SCAN": 0.14}}, {"relaxed_in": "r2SCAN", "place": "the first atomic layer of Si", "sort": "in place of Si", "height_over_the_boundary_A": -1.1, "neighbours": "3 Si at 2.42 to 2.44 Å and 1 Co at 2.49 Å", "replaces_atom": 72, "counts_as_the_interface": true, "energy_eV": {"r2SCAN": 0.21}, "electron_barrier_shift_eV": {"r2SCAN": 0.12}}, {"relaxed_in": "r2SCAN", "place": "the first atomic layer of CoSi₂", "sort": "in place of Si", "height_over_the_boundary_A": 0.8, "neighbours": "3 Co at 2.34 to 2.35 Å and 3 Si at 2.62 Å", "replaces_atom": 73, "counts_as_the_interface": true, "energy_eV": {"r2SCAN": 0.0, "HSE06": 0.0}, "electron_barrier_shift_eV": {"r2SCAN": 0.05, "HSE06": 0.07}}, {"relaxed_in": "r2SCAN", "place": "the third atomic layer of CoSi₂", "sort": "in place of Si", "height_over_the_boundary_A": 2.2, "neighbours": "4 Co at 2.33 to 2.46 Å and 3 Si at 2.59 Å", "replaces_atom": 81, "counts_as_the_interface": true, "energy_eV": {"r2SCAN": 0.41}, "electron_barrier_shift_eV": {"r2SCAN": 0.07}}, {"relaxed_in": "r2SCAN", "place": "the interior of CoSi₂", "sort": "in place of Co", "height_over_the_boundary_A": 7.5, "neighbours": "8 Si at 2.48 to 2.53 Å", "replaces_atom": 113, "counts_as_the_interface": false, "energy_eV": {"r2SCAN": 0.74}}, {"relaxed_in": "r2SCAN", "place": "the interior of CoSi₂", "sort": "in place of Si", "height_over_the_boundary_A": 8.1, "neighbours": "4 Co at 2.39 Å and 3 Si at 2.66 to 2.67 Å", "replaces_atom": 115, "counts_as_the_interface": false, "energy_eV": {"r2SCAN": 0.6, "HSE06": 0.65}}], "change_in_an_electrons_potential_energy": {"about": "In r²SCAN, with the dopant on that lowest site: the median over the other atoms in slices of 4 Å, against the deep atoms of Si.", "height_over_the_boundary_A": [-30, -27, -22, -17, -14, -10, -6, -2, 2, 6, 10, 14, 17], "eV": [0.0, 0.0, 0.0, 0.0, 0.0, 0.0, 0.0, 0.02, 0.06, -0.02, -0.05, -0.05, -0.05]}, "structures": {"about": "Cartesian positions in Å, both relaxed in r²SCAN. The doped one has the lowest site at the interface, and began from PET-MAD's relaxed structure. Atoms count from 1.", "cell": [[7.6993, 0.0, 0.0], [-3.8496, 6.6678, 0.0], [0.0, 0.0, 61.9063]], "boundary_z": 38.22, "held_atoms": [1, 2, 8, 9, 15, 16, 22, 23, 29, 30, 31, 32, 120, 122, 123, 131, 133, 134, 142, 144, 145, 153, 155, 156], "clean": ["Si -1.916 3.330 7.995", "Si 0.008 4.442 8.755", "Si 0.011 4.439 11.109", "Si 1.936 5.550 11.895", "Si 1.938 5.548 14.251", "Si -3.836 6.660 15.037", "Si -3.834 6.658 17.394", "Si -3.840 6.665 7.995", "Si 1.934 1.108 8.755", "Si 1.936 1.105 11.109", "Si 3.861 2.217 11.895", "Si 3.863 2.215 14.251", "Si -1.911 3.326 15.037", "Si -1.909 3.324 17.394", "Si 1.934 3.331 7.996", "Si 3.859 4.442 8.755", "Si 3.861 4.439 11.109", "Si -1.913 5.550 11.895", "Si -1.911 5.548 14.252", "Si 0.013 6.660 15.037", "Si 0.015 6.658 17.394", "Si 0.009 6.664 7.995", "Si 5.783 1.107 8.755", "Si 5.786 1.105 11.109", "Si 0.011 2.217 11.895", "Si 0.013 2.215 14.251", "Si 1.938 3.326 15.037", "Si 1.940 3.324 17.394", "H -1.917 3.331 6.500", "H -3.843 6.665 6.500", "H 1.934 3.329 6.501", "H 0.007 6.664 6.500", "Si 1.940 1.101 18.180", "Si 1.942 1.100 20.537", "Si 3.867 2.211 21.322", "Si 3.869 2.209 23.679", "Si -1.906 3.320 24.465", "Si -1.904 3.319 26.822", "Si 0.021 4.430 27.608", "Si 0.022 4.428 29.965", "Si 1.947 5.540 30.750", "Si 0.015 4.435 18.180", "Si 0.017 4.433 20.537", "Si 1.942 5.545 21.322", "Si 1.944 5.543 23.679", "Si -3.831 6.654 24.465", "Si -3.828 6.652 26.822", "Si 1.946 1.096 27.608", "Si 1.947 1.094 29.965", "Si 3.872 2.206 30.750", "Si 5.790 1.101 18.180", "Si 5.792 1.100 20.537", "Si 0.017 2.211 21.322", "Si 0.019 2.209 23.679", "Si 1.944 3.320 24.465", "Si 1.946 3.319 26.822", "Si 3.870 4.430 27.608", "Si 3.872 4.428 29.965", "Si -1.903 5.540 30.750", "Si 3.865 4.435 18.180", "Si 3.867 4.434 20.537", "Si -1.908 5.545 21.322", "Si -1.906 5.543 23.679", "Si 0.019 6.654 24.465", "Si 0.021 6.652 26.822", "Si 5.795 1.096 27.608", "Si 5.797 1.095 29.965", "Si 0.022 2.206 30.750", "Si 1.948 5.539 33.107", "Si -3.827 6.650 33.893", "Si -3.823 6.648 36.241", "Si 1.951 1.092 37.137", "Si 0.019 2.199 39.100", "Si 0.023 2.205 33.107", "Si 1.948 3.316 33.893", "Si 1.952 3.315 36.241", "Si 3.876 4.426 37.137", "Si 1.944 5.532 39.100", "Co 5.794 1.087 39.485", "Si 5.798 1.085 41.914", "Si 1.945 3.310 40.379", "Co 0.021 6.643 42.619", "Si -0.001 6.655 44.929", "Si 0.017 2.200 43.371", "Co 0.020 4.421 39.484", "Si 0.024 4.419 41.914", "Si 3.870 6.644 40.379", "Co 5.795 3.309 42.619", "Si 5.773 3.321 44.929", "Si 1.941 5.534 43.371", "Si -1.902 5.538 33.108", "Si 0.023 6.650 33.893", "Si 0.027 6.648 36.241", "Si 5.801 1.092 37.138", "Si 3.869 2.199 39.100", "Si 3.873 2.205 33.107", "Si -1.902 3.316 33.893", "Si -1.898 3.314 36.241", "Si 0.026 4.426 37.137", "Si -1.905 5.532 39.100", "Co 1.944 1.087 39.484", "Si 1.949 1.085 41.914", "Si 5.795 3.310 40.379", "Co 3.870 6.643 42.619", "Si 3.849 6.655 44.929", "Si 3.866 2.200 43.371", "Co 3.869 4.421 39.485", "Si 3.874 4.419 41.914", "Si 0.020 6.644 40.379", "Co 1.946 3.309 42.619", "Si 1.924 3.321 44.929", "Si -1.908 5.534 43.371", "Co -1.926 5.544 45.662", "Si -1.922 5.541 47.957", "Si 5.772 1.100 46.368", "Co 3.847 4.433 48.674", "Si 3.862 4.424 50.980", "Si -0.007 6.658 49.381", "Co 1.934 3.315 51.678", "Si 1.925 3.321 53.972", "Si -1.920 5.540 52.421", "Co 0.000 2.209 54.689", "Si 3.850 4.431 55.406", "Co -0.001 2.210 45.662", "Si 0.003 2.207 47.957", "Si 3.847 4.434 46.368", "Co 5.772 1.099 48.674", "Si 5.787 1.091 50.980", "Si 1.918 3.324 49.381", "Co 0.009 6.649 51.678", "Si 0.000 6.654 53.972", "Si 0.004 2.206 52.421", "Co -1.925 5.543 54.689", "Si 5.774 1.097 55.406", "Co 1.924 5.544 45.662", "Si 1.928 5.541 47.957", "Si 1.922 1.100 46.368", "Co -0.003 4.433 48.674", "Si 0.012 4.424 50.980", "Si 3.843 6.658 49.381", "Co 5.783 3.315 51.678", "Si 5.774 3.321 53.972", "Si 1.929 5.540 52.421", "Co 3.850 2.209 54.689", "Si 0.000 4.431 55.406", "Co 3.848 2.210 45.662", "Si 3.853 2.207 47.957", "Si -0.003 4.434 46.368", "Co 1.922 1.099 48.674", "Si 1.937 1.091 50.980", "Si 5.768 3.324 49.381", "Co 3.858 6.649 51.678", "Si 3.850 6.654 53.972", "Si 3.854 2.206 52.421", "Co 1.925 5.543 54.689", "Si 1.925 1.097 55.406"], "doped": ["Si -1.916 3.330 7.980", "Si 0.008 4.442 8.740", "Si 0.012 4.438 11.095", "Si 1.937 5.550 11.882", "Si 1.940 5.547 14.239", "Si -3.834 6.658 15.026", "Si -3.831 6.656 17.383", "Si -3.840 6.665 7.980", "Si 1.934 1.108 8.740", "Si 1.937 1.104 11.095", "Si 3.862 2.216 11.882", "Si 3.865 2.213 14.239", "Si -1.909 3.324 15.026", "Si -1.906 3.322 17.383", "Si 1.934 3.331 7.981", "Si 3.859 4.442 8.740", "Si 3.862 4.439 11.095", "Si -1.912 5.550 11.882", "Si -1.909 5.547 14.239", "Si 0.015 6.658 15.025", "Si 0.018 6.656 17.383", "Si 0.009 6.664 7.980", "Si 5.783 1.107 8.740", "Si 5.787 1.104 11.095", "Si 0.012 2.216 11.882", "Si 0.015 2.213 14.239", "Si 1.940 3.324 15.025", "Si 1.943 3.322 17.383", "H -1.917 3.331 6.485", "H -3.843 6.665 6.485", "H 1.934 3.329 6.486", "H 0.007 6.664 6.485", "Si 1.943 1.099 18.170", "Si 1.946 1.097 20.527", "Si 3.871 2.208 21.314", "Si 3.874 2.206 23.672", "Si -1.900 3.317 24.458", "Si -1.897 3.314 26.816", "Si 0.027 4.426 27.603", "Si 0.030 4.424 29.961", "Si 1.957 5.534 30.746", "Si 0.018 4.433 18.170", "Si 0.021 4.431 20.527", "Si 1.946 5.542 21.314", "Si 1.949 5.540 23.672", "Si -3.825 6.651 24.458", "Si -3.822 6.649 26.816", "Si 1.952 1.092 27.603", "Si 1.955 1.090 29.961", "Si 3.880 2.202 30.746", "Si 5.793 1.099 18.170", "Si 5.796 1.097 20.527", "Si 0.021 2.208 21.313", "Si 0.024 2.206 23.671", "Si 1.949 3.317 24.458", "Si 1.952 3.314 26.816", "Si 3.877 4.426 27.600", "Si 3.880 4.423 29.957", "Si -1.896 5.534 30.746", "Si 3.868 4.433 18.170", "Si 3.871 4.431 20.527", "Si -1.903 5.542 21.314", "Si -1.900 5.540 23.672", "Si 0.024 6.651 24.458", "Si 0.027 6.649 26.816", "Si 5.802 1.092 27.603", "Si 5.805 1.089 29.961", "Si 0.030 2.201 30.747", "Si 1.960 5.531 33.104", "Si -3.817 6.645 33.895", "Si -3.813 6.642 36.246", "Si 1.976 1.075 37.148", "Ga 0.023 2.200 38.983", "Si 0.033 2.199 33.105", "Si 1.957 3.309 33.895", "Si 1.961 3.306 36.246", "Si 3.888 4.417 37.138", "Si 1.951 5.532 39.102", "Co 5.742 1.057 39.502", "Si 5.792 1.090 41.898", "Si 1.944 3.311 40.373", "Co 0.015 6.649 42.636", "Si -0.006 6.660 44.935", "Si 0.011 2.205 43.355", "Co 0.023 4.487 39.501", "Si 0.019 4.425 41.899", "Si 3.871 6.647 40.373", "Co 5.788 3.316 42.619", "Si 5.769 3.326 44.924", "Si 1.937 5.539 43.362", "Si -1.895 5.531 33.104", "Si 0.033 6.643 33.879", "Si 0.035 6.640 36.221", "Si 5.797 1.074 37.147", "Si 3.872 2.204 39.102", "Si 3.883 2.201 33.104", "Si -1.891 3.309 33.895", "Si -1.886 3.305 36.245", "Si 0.038 4.434 37.148", "Si -1.906 5.531 39.102", "Co 2.003 1.056 39.502", "Si 1.945 1.089 41.898", "Si 5.798 3.311 40.373", "Co 3.864 6.648 42.617", "Si 3.844 6.659 44.924", "Si 3.862 2.205 43.362", "Co 3.872 4.422 39.482", "Si 3.869 4.424 41.900", "Si 0.023 6.645 40.399", "Co 1.940 3.316 42.618", "Si 1.920 3.326 44.924", "Si -1.913 5.539 43.362", "Co -1.934 5.549 45.659", "Si -1.927 5.546 47.954", "Si 5.763 1.107 46.366", "Co 3.842 4.438 48.672", "Si 3.861 4.426 50.979", "Si -0.012 6.663 49.379", "Co 1.931 3.318 51.677", "Si 1.925 3.321 53.972", "Si -1.924 5.543 52.420", "Co 0.000 2.209 54.689", "Si 3.850 4.431 55.406", "Co -0.007 2.215 45.655", "Si -0.003 2.212 47.952", "Si 3.838 4.441 46.367", "Co 5.767 1.104 48.671", "Si 5.786 1.092 50.979", "Si 1.913 3.329 49.380", "Co 0.006 6.651 51.677", "Si 0.000 6.654 53.972", "Si 0.001 2.209 52.419", "Co -1.925 5.543 54.689", "Si 5.774 1.098 55.406", "Co 1.918 5.549 45.660", "Si 1.923 5.546 47.954", "Si 1.913 1.107 46.366", "Co -0.008 4.438 48.671", "Si 0.011 4.426 50.979", "Si 3.838 6.663 49.380", "Co 5.781 3.317 51.678", "Si 5.774 3.321 53.972", "Si 1.926 5.543 52.419", "Co 3.850 2.209 54.689", "Si 0.000 4.431 55.406", "Co 3.842 2.217 45.659", "Si 3.847 2.213 47.954", "Si -0.012 4.440 46.366", "Co 1.917 1.104 48.672", "Si 1.935 1.092 50.979", "Si 5.763 3.329 49.380", "Co 3.856 6.651 51.677", "Si 3.850 6.654 53.972", "Si 3.851 2.210 52.420", "Co 1.925 5.543 54.689", "Si 1.925 1.098 55.406"]}, "notes_on_the_results": {"warnings": ["On some of the other sites r²SCAN's Fermi level reaches a band edge, which limits their shifts."]}, "run_times": ["r²SCAN relaxation in our DFT code, 18 runs (156 atoms): 169 to 358 s each on 16 vCPUs (AMD EPYC).", "search of the dopant's sites with the learned potential PET-MAD (156 atoms): 791 s on 16 vCPUs (AMD EPYC).", "r²SCAN single point in our DFT code, 25 runs (2 to 156 atoms): 3 to 483 s each on 16 vCPUs (AMD EPYC).", "HSE06 single point in our DFT code, 10 runs (156 atoms): 228 to 521 s each on 32 vCPUs (AMD EPYC).", "r²SCAN relaxation in our DFT code, 4 runs (468 atoms): 614 to 785 s each on 32 vCPUs (AMD EPYC).", "r²SCAN single point in our DFT code, 4 runs (468 atoms): 395 to 772 s each on 32 vCPUs (AMD EPYC).", "r²SCAN band edges of a bulk crystal in our DFT code, 2 runs (2 atoms): 5 s each on 16 vCPUs (AMD EPYC).", "HSE06 band edges of a bulk crystal in our DFT code (2 atoms): 7 s on 16 vCPUs (AMD EPYC)."]}